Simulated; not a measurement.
{"formula": "Y6Sb5Te", "space_group": "C2/m", "property": "plasma frequency and Fermi velocity", "method": {"name": "r²SCAN+rVV10", "program": "The DFT code and BoltzTraP2 26.3.1", "known_error": "In our tests on 28 metals, its plasma frequencies missed the measured ones by 13% in the median and were mostly too high, most of all in the magnets Fe and FeSn, at 1.7 and 2.6 times the measured."}, "notes": ["BoltzTraP2 interpolated the bands from 464 irreducible k-points. The sums over the Fermi surface are at 300 K, without spin–orbit coupling. The plasma frequency is Drude's, unscreened. All electrons are taken to have one mean free path λ, which isn't calculated. Correlations that make electrons heavier are left out."], "structure": {"cell": {"a": 7.562, "b": 13.111, "c": 7.562, "beta": 109.45}, "sites": [["Y", "4i", 0.2449, 0, 0.7525], ["Y", "8j", 0.2456, 0.1696, 0.2462], ["Sb", "2a", 0, 0, 0], ["Sb", "4g", 0, 0.3356, 0], ["Sb", "4h", 0, 0.1672, 0.5], ["Te", "2d", 0, 0.5, 0.5]], "relaxed_in": "r²SCAN+rVV10", "starting_structure": "a calculated one from the Alexandria database"}, "values": {"plasma_frequency_eV": 3.06, "rms_fermi_velocity_1e5_m_per_s": 7.44, "resistivity_times_mean_free_path_1e-16_ohm_m2": 39.4, "lowest_plasma_frequency_eV": 3.01, "highest_plasma_frequency_eV": 3.13, "resistivity_times_mean_free_path_along_best_axis_1e-16_ohm_m2": 37.3, "resistivity_times_mean_free_path_along_worst_axis_1e-16_ohm_m2": 41.3}, "ground_state": {"method": "r²SCAN+rVV10", "program": "dft", "energy_above_hull_meV_per_atom": 0, "magnetic_order": "none"}, "notes_on_the_results": {"notes": ["The plasma frequency is 3.13 eV at 6° from the normal to the bc plane, 3.05 along b and 3.01 at 6° from c, with a root mean square of 3.06. On their own k-mesh, these sums have 0.19 states per eV and atom at the Fermi level.", "The resistivity times λ is 37.3 × 10⁻¹⁶ Ω m² at 5° from the normal to the bc plane, 39.7 along b and 41.3 at 5° from c, with a harmonic mean of 39.4."]}, "run_times": {"this_property": ["r²SCAN+rVV10 single point with band energies, 5 runs (12 atoms, 135 k-points): from 14 s (bands at 68 k-points) to 32 s (bands at 320 k-points) on 16 vCPUs (AMD EPYC), summing to 2.0 min.", "BoltzTraP2, band interpolation and Boltzmann transport, 3 runs (12 atoms, 6 bands): from 4 s (464 irreducible k-points) to 5 s (165 irreducible k-points) on 4 vCPUs (AMD EPYC), summing to 14 s.", "Together these used 32 vCPU-minutes."]}}